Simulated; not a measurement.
{"formula": "KLiPb2Br6", "space_group": "R3", "property": "electric field gradients and quadrupole couplings", "method": {"name": "r²SCAN+rVV10", "program": "dft", "known_error": "In our tests on 74 crystals, 83 quadrupole couplings of various elements lay typically 10% from the measured ones, and within 25% four times in five, though small ones can be far off."}, "notes": ["The gradients are for atoms at rest. Vzz is the tensor's principal value of largest size. A coupling is the size of eQVzz/h, for the isotope's tabulated quadrupole moment Q (Stone, IAEA, INDC(NDS)-0833, 2021). A site's number counts its element's sites in the structure's order.", "Spin–orbit coupling is left out, which can move the gradients at and beside Pb. In our tests it moved some heavy elements' by next to nothing, and Bi's in Bi₂Se₃ by over half.", "We haven't compared a gradient at Pb1 and Pb2 with measurement, so the known error doesn't cover it.", "The remaining notes are on the crystal's structure and ground state.", "Without spin–orbit coupling, the gap in r²SCAN+rVV10 of a halide of Tl or Pb is typically about 10% too narrow.", "With spin–orbit coupling a gap in r²SCAN+rVV10 is usually too narrow, so it needn't be nearer the real one than the gap without."], "caution": "Some of these results are doubtful; see the notes after them.", "structure": {"cell": {"a": 7.549, "c": 20.237}, "sites": [["K", "3a", 0, 0, 0], ["Li", "3a", 0, 0, 0.4875], ["Pb", "3a", 0, 0, 0.2928], ["Pb", "3a", 0, 0, 0.8036], ["Br", "9b", 0.0086, 0.363, 0.2262], ["Br", "9b", 0.0221, 0.7255, 0.3988]], "relaxed_in": "r²SCAN+rVV10", "starting_structure": "a calculated one from the Alexandria database"}, "values": {"sites": {"K": {"Vzz_1e21_V_per_m2": 0.72, "asymmetry": 0.0, "isotope": "39K", "quadrupole_coupling_size_MHz": 1.05, "highest_NQR_line_MHz": 0.524}, "Li": {"Vzz_1e21_V_per_m2": 0.0}, "Pb1": {"Vzz_1e21_V_per_m2": 1.11, "asymmetry": 0.0}, "Pb2": {"Vzz_1e21_V_per_m2": 2.73, "asymmetry": 0.0}, "Br1": {"Vzz_1e21_V_per_m2": 12.0, "asymmetry": 0.93, "Vzz_axis": "at 70° to its shortest bond (to Li)", "isotope": "79Br", "quadrupole_coupling_size_MHz": 89.5, "highest_NQR_line_MHz": 50.8}, "Br2": {"Vzz_1e21_V_per_m2": 16.5, "asymmetry": 0.04, "Vzz_axis": "at 83° to its shortest bond (to Li)", "isotope": "79Br", "quadrupole_coupling_size_MHz": 123, "highest_NQR_line_MHz": 61.7}}}, "ground_state": {"method": "r²SCAN+rVV10", "program": "dft", "energy_above_hull_meV_per_atom": 63, "magnetic_order": "none"}, "notes_on_the_results": {"notes": ["By Löwdin's projections, Br1's p orbital along the axis of Vzz holds 1.73 electrons, and the two across it 1.89 each on average; Br2's p orbital along the axis of Vzz holds 1.70 electrons, and the two across it 1.91 each on average. These counts move charge from anions to cations, so they compare only between sites with like neighbours, and to about 0.03 electron. In our tests such counts followed large changes of a gradient, but not always those of about 10%.", "At Li, Vzz is under 0.005 in size, and is counted as zero.", "Where the asymmetry is near 1, Vzz's sign and axis say little."]}, "run_times": {"this_property": ["r²SCAN+rVV10 single point with electric field gradients (10 atoms, 5×5×5 k-mesh): 35 s on 4 vCPUs (Intel Xeon).", "r²SCAN+rVV10 single point (10 atoms, 5×5×5 k-mesh): 36 s on 4 vCPUs (Intel Xeon).", "Together these used 4.7 vCPU-minutes."]}}